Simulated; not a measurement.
{"formula": "La2TiNbN5", "space_group": "Cmc2_1", "property": "spin–orbit splittings at the band edges", "method": {"name": "r²SCAN with spin–orbit coupling", "program": "dft", "known_error": "In our tests on 11 semiconductors with no atom heavier than tellurium, r²SCAN's split-off energies were typically 5% under the measured ones (in Carrier and Wei, arXiv:cond-mat/0403409), while its gaps are usually too narrow, and its spin splittings have had only one test against measurement (Sakano et al., arXiv:1205.3005)."}, "notes": ["The bands, and so the gap, were made self-consistent with spin–orbit coupling, with no atom moved.", "Coordinates of k are in the reciprocal axes of the conventional cell."], "values": {"r²SCAN_gap_without_the_coupling_eV": 0.57, "r²SCAN_gap_with_the_coupling_eV": 0.57, "valence_top_at": "near k = (0.08, 0, 0)", "conduction_bottom_at": "zone-boundary point k = (0, 1, 0)", "valence_spin_splitting_meV": 4, "conduction_spin_splitting_meV": 0, "conduction_spin_splitting_coefficient_α_eV_Å": "under 0.05"}, "structure": {"cell": {"a": 3.361, "b": 13.988, "c": 10.683}, "sites": [["La", "4a", 0, 0.1056, 0], ["La", "4a", 0, 0.1355, 0.3824], ["Ti", "4a", 0, 0.453, 0.2303], ["Nb", "4a", 0, 0.2195, 0.6668], ["N", "4a", 0, 0.0508, 0.6432], ["N", "4a", 0, 0.2804, 0.0354], ["N", "4a", 0, 0.3157, 0.2888], ["N", "4a", 0, 0.3547, 0.6842], ["N", "4a", 0, 0.4967, 0.8929]], "relaxed_in": "r²SCAN", "starting_structure": "a calculated one from the Alexandria database"}, "ground_state": {"method": "r²SCAN", "program": "dft", "energy_above_hull_meV_per_atom": 43, "magnetic_order": "none"}, "notes_on_the_results": {"notes": ["Without the coupling, neither edge is a threefold level that lies clear of the other bands, so no split-off energy is given.", "Spins at the valence edge: the band's two branches lie 3.9 meV apart. The edge lies 0.156 Å⁻¹ from Γ, where time reversal makes them meet, and 24 meV higher than the band there. That is more than the splitting, so the edge has been moved by something else, and no linear coefficient describes it. Close to Γ the band's branches part by 2αk, with α of 0.24 eV Å along [0 1 0] and next to nothing across it, which doesn't count as the edge's.", "Spins at the conduction edge: the band's two branches lie within 1 meV of each other. Near the zone-boundary point k = (0, 1, 0) they have no splitting that is linear in k, or one with a coefficient under 0.05 eV Å. The fit gives about 0.048, which is too small to be resolved here.", "The remaining notes are on the crystal's structure and ground state.", "At its size, the gap in r²SCAN is typically 20 to 40% too narrow, by our tests, and can be under half the real one."]}, "run_times": {"this_property": ["r²SCAN+SOC single point with band energies (18 atoms, 80 k-points, with a search for the band edges over many further k-points): 2.3 min on 16 vCPUs (AMD EPYC)."]}}